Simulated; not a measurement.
{"formula": "MoP2O7", "space_group": "C2/c", "property": "magnetic ground state among collinear orders", "method": {"name": "r²SCAN+U (U = 2.7 eV on Mo)", "program": "dft", "known_error": "On oxides and halides with a U in our tests, it told rightly whether a magnet has a net moment or is an antiferromagnet in 158 of 184, missed measured ordered moments by 0.3 μB on average, and gave an order to 10 of 11 that really have none. Its competing phases and elements may have used any of our builds. Put on one zero, their energies agreed within 0.13 meV per atom in nine of ten, but about one magnetic run in fifty ended in another state."}, "notes": ["The moments are spins alone, and a site's is that within a sphere whose radius is about 0.4 of its atom's shortest bond. That holds only a third to three quarters of a 4d or 5d ion's spin.", "The gap in r²SCAN+U may be too narrow, but a U on Mo or W can also open a gap in a crystal that is really a metal."], "caution": "Some of these results are doubtful; see the notes after them.", "values": {"magnetic_order": "ferromagnetic", "kind_of_order_is_decided_in_this_method": false, "net_moment_μB_per_formula_unit": 2.0, "magnetisation_T": 0.19, "site_moments_μB": {"Mo": 1.13}, "list_of_orders": [{"order": "parallel spins", "energy_meV_per_magnetic_atom": 0}, {"order": "spins opposed in all of the Mo–Mo pairs at 4.63 Å, all at 4.95 Å and none at 5.05 Å", "energy_meV_per_magnetic_atom": 0.3}, {"order": "spins opposed in half of the Mo–Mo pairs at 4.63 Å, half at 4.95 Å and half at 5.05 Å", "energy_meV_per_magnetic_atom": 0.7}, {"order": "spins opposed in all of the Mo–Mo pairs at 4.63 Å, half at 4.95 Å and none at 5.05 Å", "energy_meV_per_magnetic_atom": 1.0}]}, "structure": {"cell": {"a": 9.858, "b": 8.254, "c": 13.276, "beta": 111.44}, "sites": [["Mo", "8f", 0.1464, 0.2324, 0.1477], ["P", "8f", 0.1263, 0.0406, 0.9279], ["P", "8f", 0.1657, 0.4173, 0.3678], ["O", "8f", 0.0125, 0.0425, 0.1441], ["O", "8f", 0.0234, 0.3935, 0.3832], ["O", "8f", 0.0963, 0.1851, 0.9886], ["O", "8f", 0.178, 0.4189, 0.8213], ["O", "8f", 0.1994, 0.2765, 0.3042], ["O", "8f", 0.2074, 0.0943, 0.5154], ["O", "8f", 0.2241, 0.0877, 0.8674]], "relaxed_in": "r²SCAN+U (U = 2.7 eV on Mo)", "starting_structure": "a calculated one from the Materials Project"}, "ground_state": {"method": "r²SCAN+U", "program": "dft", "energy_above_hull_meV_per_atom": 14}, "notes_on_the_results": {"notes": ["By their coarse meshes of k-points, the list's energies can be several meV off.", "The crystal lies 14 meV per atom above another structure of this formula, one from the Materials Project in space group P2_1.", "The magnetic order is undecided, since the lowest states are too close to rank with confidence. One of them has opposed spins and no net moment, and the values are for another.", "This is the lowest state found from 12 collinear starts. The list's distances and energies, per Mo, are from rougher runs with fewer k-points, on the structure relaxed from parallel spins. With the full k-points, and relaxed only where that promised a gain, the best other state lies 0.3 meV per Mo higher. The gap depends on the order: in r²SCAN+U and on the same k-points, another state, with opposed spins and no net moment, has a gap that is 0.15 eV wider. In the rougher runs, an opposed order at +1.3 meV per Mo has a gap in r²SCAN+U that is 0.26 eV wider than parallel spins'. The list leaves out further states, from +1.2 up.", "The electrons with a U may settle in several states, and this is the lowest that a search found in this cell."]}}